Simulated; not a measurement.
{"formula": "K2CeEr2S6", "space_group": "C2/m", "property": "band gap", "method": {"name": "HSE06, without phonons or spin–orbit coupling", "program": "our DFT code", "known_error": "In our three tests on gaps that end in an empty f level, HSE06 without spin–orbit coupling lay 0 to 1.1 eV above the measured optical gap."}, "notes": ["Real 4f levels can lie within the gap, and absorb light below it.", "Coordinates of k are in the reciprocal axes of the conventional cell.", "The remaining notes are on the crystal's structure and ground state.", "Er is calculated as trivalent, with its 4f electrons held in the core, so their moment and levels are left out. Its PAW file is pslibrary's, regenerated with an added f projector that was set by agreement with VASP.", "r²SCAN leaves the 4f electron of trivalent Ce at the Fermi level, which can make an insulator a metal. A partly filled 4f shell has several states in r²SCAN, and a calculation can end in one that is up to 0.1 eV per atom above the lowest."], "caution": "The crystal's structure or ground state is in some doubt; see the notes after the results.", "structure": {"cell": {"a": 6.882, "b": 11.943, "c": 7.721, "beta": 107.34}, "sites": [["K", "4g", 0, 0.1675, 0], ["Ce", "2c", 0, 0, 0.5], ["Er", "4h", 0, 0.3338, 0.5], ["S", "4i", 0.2671, 0, 0.3019], ["S", "8j", 0.2324, 0.1681, 0.6979]], "relaxed_in": "r²SCAN+rVV10", "starting_structure": "a calculated one from the Alexandria database"}, "values": {"band_gap_eV": 2.54, "gap_type": "indirect", "valence_top_at": "Γ", "conduction_bottom_at": "zone-boundary point k = (0.5, 0.5, −0.5)", "least_direct_gap_eV": 2.59, "least_direct_gap_at": "zone-boundary point k = (0, 1, 0)"}, "ground_state": {"method": "r²SCAN+rVV10", "program": "our DFT code", "energy_above_hull_meV_per_atom": 40, "band_gap_eV": 1.46, "magnetic_order_without_the_4f_moments_of_Er": "none"}, "notes_on_the_results": {"notes": ["The remaining notes are on the crystal's structure and ground state.", "Its Ce comes out tetravalent, with no moment, which is doubtful in a compound without N, O, F or Cl: in our tests Ce was trivalent in all 30 such compounds that had a gap and a measured structure, though most of their formulas ask for that. So the real crystal, if it exists, may have moments on Ce, and then a narrower gap or none, whatever the method's usual error."]}, "run_times": {"this_property": ["Our DFT code, HSE06 single point with band energies (11 atoms, 48 k-points, bands at 3 k-points): 1.9 min on 16 vCPUs (Intel Xeon)."]}}